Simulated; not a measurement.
{"formula": "C12H10N2O", "space_group": "Pc", "property": "relaxed structure and formation energy", "method": {"name": "r²SCAN+rVV10", "program": "dft", "known_error": "On molecular and organic crystals with hydrogen in our tests, none with a Hubbard U, it put 14 formation energies 0.1 eV per atom below their measured enthalpies, and made volumes 5% too small, on average. Its competing phases and elements may have used any of our builds. Put on one zero, their energies agreed within 0.13 meV per atom in nine of ten, but about one magnetic run in fifty ended in another state."}, "notes": ["The hull is built from a list of measured and predicted phases of these elements, in the same method. Most of those were relaxed by a learned potential and then loosely by DFT, which in a few left the potential's cell as it was.", "The formation energy leaves out zero-point energy, which matters with so much hydrogen, and in our tests those of compounds rich in N–H bonds lay 0.06 to 0.19 eV per atom below their measured enthalpies.", "The cohesive energy is relative to free atoms, and not to free molecules.", "An organic compound can lie far above the hull and still keep, since its bonds change only over high barriers.", "The groups are judged by their atoms' distances, and leave out bonds to metals.", "A label such as C1 counts that element's sites, in the structure's order.", "The formation energy is relative to graphite, H₂ molecules, O₂ molecules and N₂ molecules.", "Our list of phases has no other structure of this formula, so none was compared.", "In a crystal of molecules, the gap in r²SCAN+rVV10 was typically 35 to 45% narrower than by G₀W₀ in our tests."], "structure": {"cell": {"a": 5.532, "b": 6.179, "c": 14.046, "beta": 106.81}, "sites": [["C", "2a", 0, 0.012, 0], ["C", "2a", 0.0102, 0.1306, 0.2566], ["C", "2a", 0.0751, 0.3524, 0.9336], ["C", "2a", 0.103, 0.1764, 0.5665], ["C", "2a", 0.1683, 0.1729, 0.9917], ["C", "2a", 0.1969, 0.4551, 0.2122], ["C", "2a", 0.2184, 0.2636, 0.2661], ["C", "2a", 0.6673, 0.1874, 0.8938], ["C", "2a", 0.751, 0.3851, 0.1415], ["C", "2a", 0.7758, 0.1927, 0.1941], ["C", "2a", 0.8191, 0.3601, 0.8833], ["C", "2a", 0.9618, 0.4842, 0.6488], ["H", "2a", 0.0291, -0.0209, 0.2969], ["H", "2a", 0.1988, 0.4841, 0.9271], ["H", "2a", 0.3663, 0.1522, 0.0303], ["H", "2a", 0.3592, 0.4439, 0.7175], ["H", "2a", 0.4008, 0.2179, 0.3159], ["H", "2a", 0.4674, 0.1863, 0.8537], ["H", "2a", 0.5689, 0.4383, 0.0945], ["H", "2a", 0.6128, 0.089, 0.1858], ["H", "2a", 0.7399, 0.4967, 0.8362], ["H", "2a", 0.7434, 0.2482, 0.5588], ["O", "2a", 0.3318, 0.2122, 0.5951], ["N", "2a", 0.7531, 0.0172, 0.9523], ["N", "2a", 0.9246, 0.2965, 0.5907]], "relaxed_in": "r²SCAN+rVV10", "before_relaxation": {"source": "a measured one from the Crystallography Open Database", "space_group": "Pc", "cell": {"a": 5.747, "b": 6.238, "c": 14.701, "beta": 108.18}, "sites": [["C", "2a", 0, 0.0113, 0], ["C", "2a", 0.0083, 0.1517, 0.2541], ["C", "2a", 0.0654, 0.3384, 0.9301], ["C", "2a", 0.1002, 0.173, 0.5665], ["C", "2a", 0.1586, 0.1677, 0.9894], ["C", "2a", 0.1915, 0.4625, 0.2083], ["C", "2a", 0.2106, 0.277, 0.2619], ["C", "2a", 0.6752, 0.1788, 0.8953], ["C", "2a", 0.7616, 0.3984, 0.1403], ["C", "2a", 0.7838, 0.2121, 0.1928], ["C", "2a", 0.8202, 0.3441, 0.8821], ["C", "2a", 0.9646, 0.4765, 0.6461], ["H", "2a", 0.0232, 0.0269, 0.2901], ["H", "2a", 0.1676, 0.4481, 0.9227], ["H", "2a", 0.3254, 0.1581, 0.0217], ["H", "2a", 0.3295, 0.4541, 0.7139], ["H", "2a", 0.3622, 0.2365, 0.3037], ["H", "2a", 0.509, 0.1823, 0.8611], ["H", "2a", 0.6084, 0.4405, 0.1005], ["H", "2a", 0.6468, 0.1272, 0.1868], ["H", "2a", 0.7523, 0.4575, 0.8414], ["H", "2a", 0.7807, 0.249, 0.5641], ["O", "2a", 0.3209, 0.2063, 0.5967], ["N", "2a", 0.759, 0.0139, 0.9541], ["N", "2a", 0.9296, 0.2914, 0.5883]]}}, "values": {"formation_energy_eV_per_atom": -0.086, "energy_above_hull_meV_per_atom": 187, "cohesive_energy_eV_per_atom": 5.22, "band_gap_eV": 2.79, "gap_is_direct": true, "least_direct_gap_eV": 2.79, "density_g_per_cm3": 1.43, "volume_Å3_per_atom": 9.19, "magnetic_order": "none", "covalent_groups_of_non_metals_per_formula_unit": {"C12H10N2O": 1}, "dimensions_of_bonding": 0, "is_polar": true, "nearest_neighbours_Å": {"H–N": 1.02, "C–H": 1.08, "C–O": 1.23, "C–N": 1.33}, "neighbours": {"C1 and C12": "1 N at 1.34 to 1.40 Å and 2 C at 1.39 to 1.50 Å", "C2, C3, C5, C6, C7, C9, C10 and C11": "1 H at 1.08 to 1.09 Å and 2 C at 1.39 to 1.40 Å (C–C–C 118 to 121°)", "C4": "1 O at 1.23 Å, 1 N at 1.35 Å and 1 C at 1.50 Å", "C8": "1 H at 1.09 Å, 1 N at 1.33 Å and 1 C at 1.39 Å (N–C–C 123°)", "H1, H2, H3, H4, H5, H6, H7, H8 and H9": "1 C at 1.08 to 1.09 Å", "H10": "1 N at 1.02 Å, facing 1 O at 2.48 Å (N–H···O 141°)", "O": "1 C at 1.23 Å", "N1": "2 C at 1.33 and 1.34 Å (117° apart)", "N2": "1 H at 1.02 Å and 2 C at 1.35 and 1.40 Å (C–N–C 127°)"}, "lowest_mixture_of_other_formulas": [{"formula": "C", "share_of_atoms": 0.46}, {"formula": "NH3·H2O", "space_group": "Pbca", "share_of_atoms": 0.28, "formation_energy_eV_per_atom": -0.675}, {"formula": "NH3", "space_group": "P2_13", "share_of_atoms": 0.16, "formation_energy_eV_per_atom": -0.365, "structure_is_from": "the Materials Project"}, {"formula": "CH4", "space_group": "I-43m", "share_of_atoms": 0.1, "formation_energy_eV_per_atom": -0.258, "structure_is_from": "the Materials Project"}], "energy_above_that_mixture_meV_per_atom": 187}, "measured": ["Measured at an unlisted temperature: a = 5.747 Å, b = 6.238 Å, c = 14.701 Å and β = 108.18° (Zhuang et al., Acta Crystallographica E, 2008; COD 2219630). The relaxed volume is 8.2% smaller. In the measured cell, the relaxed fractional coordinates put every atom but H within 0.14 Å of its measured place, and every H within 0.31 Å. A measured place of H is often rough, above all where it was found with X-rays, which hardly see H and put it too near the atom that it is bonded to."], "notes_on_the_results": {"notes": ["DFT reaches this structure both by itself and after a learned potential has taken the relaxation's first steps. No distortion of lower symmetry was looked for, except any that an order of spins or orbitals brings, so the crystal may be unstable against one.", "Its volume ends 8% smaller than in the measured structure from which it began. The calculation leaves out thermal and zero-point expansion.", "The strongest bonds, judged by their lengths, form separate C₁₂H₁₀ON₂ groups, and the shortest contact between those is H–H at 2.15 Å. Between atoms other than H it is C–O at 3.33 Å.", "No moments survive from a start with parallel spins.", "The band gap is direct, at Γ."]}, "run_times": {"relaxation_and_ground_state": ["The learned potential PET-MAD, first guess at the structure, which DFT may not use (50 atoms): 40 s on 4 vCPUs (AMD EPYC).", "r²SCAN+rVV10 single point, 2 runs (50 atoms, 24 k-points, spin-polarised): 15 to 16 s each on 16 vCPUs (AMD EPYC).", "r²SCAN+rVV10 relaxation, 5 runs (50 atoms): from 10 s (24 k-points, 2 steps) to 40 s (24 k-points, 13 steps) on 16 vCPUs, summing to 1.9 min.", "r²SCAN+rVV10 single point with band energies, 2 runs (50 atoms, 24 k-points): 12 s (bands at 5 k-points) and 26 s (bands at 75 k-points) on 16 vCPUs.", "Together these used 51 vCPU-minutes."]}}